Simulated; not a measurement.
{"formula": "Yb2Au3In5", "space_group": "Cmc2_1", "property": "Bader charges", "method": {"name": "r²SCAN, with Bader's analysis of the density", "program": "our DFT code", "known_error": "In our tests on over 100 crystals, our DFT code's and VASP's mean charges of an element differed by 0.01 e in the median, and by about 0.3 e at most, in perchlorates, where our DFT code's match a calculation with all the electrons."}, "notes": ["Sites are numbered by element in the order of the structure's list, and are given only where an element's atoms differ by 0.05 e or more.", "A Bader charge is not an oxidation state: in a salt it's usually smaller, and in an alloy it also counts how the atoms share the space.", "Our own script averages the atoms' charges, and gives any maximum of the density on a bond between two like atoms of a non-metal or metalloid to those atoms.", "Electrons between the atoms, as in an electride, count as an atom's unless the density has a maximum there.", "The values leave out spin–orbit coupling.", "The remaining notes are on the crystal's structure and ground state.", "r²SCAN binds trivalent Yb too weakly, by about 0.6 eV for each Yb atom beyond its usual error, and divalent YbCl₂ by 0.4, in our tests against measurement. It also puts Yb's filled 4f levels too high, which narrows the gap of a compound of divalent Yb or closes it."], "caution": "The crystal's structure or ground state is in some doubt; see the notes after the results.", "structure": {"cell": {"a": 4.533, "b": 27.005, "c": 7.475}, "sites": [["Yb", "4a", 0, 0.0205, 0], ["Yb", "4a", 0, 0.3235, 0.0768], ["Au", "4a", 0, 0.1103, 0.7576], ["Au", "4a", 0, 0.2736, 0.5787], ["Au", "4a", 0, 0.4561, 0.7824], ["In", "4a", 0, 0.0992, 0.371], ["In", "4a", 0, 0.2058, 0.2848], ["In", "4a", 0, 0.2077, 0.871], ["In", "4a", 0, 0.3786, 0.5202], ["In", "4a", 0, 0.4462, 0.1671]], "relaxed_in": "r²SCAN", "starting_structure": "a calculated one from the Materials Project"}, "values": {"mean_charges_e": {"Yb": 1.42, "Au": -1.32, "In": 0.22}, "charges_of_unlike_sites_e": {"Au1": -1.34, "Au2": -1.26, "Au3": -1.37, "In1": 0.12, "In2": 0.12, "In3": 0.32, "In4": 0.38, "In5": 0.19}, "mean_basin_volumes_Å3": {"Yb": 17.5, "Au": 27.2, "In": 22.4}}, "ground_state": {"method": "r²SCAN", "program": "our DFT code", "energy_above_hull_meV_per_atom": 0, "magnetic_order": "none"}, "notes_on_the_results": {"notes": ["The remaining notes are on the crystal's structure and ground state.", "The crystal's relaxation moved far from the starting structure.", "Spin–orbit coupling takes the ground state's density of states at the Fermi level from 0.62 to 1.37 per eV per atom. So large a change may come from a sharp peak, and is then unreliable."]}, "run_times": {"this_property": ["Our DFT code, r²SCAN single point with Bader charges (20 atoms, 288 k-points): 2.2 min on 16 vCPUs (AMD EPYC)."]}}